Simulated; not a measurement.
{"title": "First ligand exchange, on hydroxylated α-Al₂O₃(0001), with 15.3 bridging OH per nm²: Al(acac)₃ binds at O–H and loses acac as Hacac", "sort": "first ligand exchange", "process": "Steps of this sort occur in a precursor's half-cycle of atomic layer deposition. These molecules and this surface are one of many combinations that were calculated for comparison, and need not be a working process.", "equation": "O–H* + Al(acac)₃ → O–Al(acac)₂* + Hacac", "notation": "A star marks what is bound to the surface. acac is acetylacetonato.", "surface": "hydroxylated α-Al₂O₃(0001), with 15.3 bridging OH per nm²", "molecules": ["Al(acac)₃, tris(acetylacetonato)aluminium", "Hacac, acetylacetone (enol)"], "series": [{"series": "on several surfaces: Al(acac)₃ binds at X–H and loses acac as Hacac", "what_changes": "the surface", "here": "hydroxylated α-Al₂O₃(0001), with 15.3 bridging OH per nm²"}, {"series": "on hydroxylated α-Al₂O₃(0001), with 15.3 bridging OH per nm²: M(acac)₃ binds at O–H and loses acac as Hacac", "what_changes": "the central atom M", "here": "Al"}, {"series": "on hydroxylated α-Al₂O₃(0001), with 15.3 bridging OH per nm²: AlL₃ binds at O–H and loses L as HL", "what_changes": "the ligand L", "here": "acac"}, {"series": "on hydroxylated α-Al₂O₃(0001), with 15.3 bridging OH per nm²: Al(acac)₃ loses one acac after another, the first as it arrives from the gas", "what_changes": "the number of ligands already lost", "here": 0}], "method": {"slab": "The slab was cut from the bulk crystal, with 4 Al–O₃–Al layers, of which the lowest is held. Each outer Al was replaced by three H. Its back is bare and relaxed. The cell has r²SCAN+rVV10's own lattice constants. For this record DFT relaxed all but the 35 held atoms of the slab's 154 (Al₄₉H₂₁O₈₄), in a periodic cell of 12.58 by 12.58 Å at 120° (1.37 nm²) that is 27.5 Å high. Any DFT that went into making the slab beforehand, as for its lattice constants, was done in our DFT code, another plane-wave PAW code.", "dft": "Plane-wave PAW DFT in VASP 6.6.1, with a cutoff of 500 eV, the Γ point alone, Gaussian smearing of 0.01 eV and a dipole correction. Each gas is one molecule in a box, at the same cutoff. The PAW datasets are VASP's Al, C_GW_new, H_GW and O_GW_new, whose projectors are applied in real space on slabs. Structures were converged on r²SCAN+rVV10's own forces, to 0.03 eV/Å unless a doubt says otherwise, by our optimiser, in which a learned potential only chooses the next point. Each energy is then a single point from a fresh start, with its total moment held at a whole number. Where a closed shell on a slab had orbitals that polarise easily, or a narrow gap, a start with opposed moments was tried too, and a triplet if that won, if the gap was narrow or, in r²SCAN+rVV10, if one atom had filled and empty levels close together. A molecule with a small gap was tried at other total moments. Other methods began from r²SCAN+rVV10's moments, and on a slab kept an open shell's total. The lowest state is given, and that search can miss a lower one. The values in HSE06-D3(BJ), rev-vdW-DF2 and RPBE are such single points on r²SCAN+rVV10's structures, and not those methods' own minima or saddles. RPBE has no dispersion term, so can put a state that dispersion binds, as it does a large adsorbed molecule, far too high. Short launches in RPBE start each run, seed its spins, and print the charges of r²SCAN+rVV10's orbitals, which they then hold still. Their energies and forces, of which VASP can warn, aren't used.", "search": "Paths were searched with the potential PET-MAD (PET-MAD-S 1.6, learned from r²SCAN without spin), with D3(BJ) added. From 28 choices of reacting atoms it relaxed 345 poses with the bonds half made, tried to climb from 60 of them to saddles, and drove the bonds from 20 other starts, and found 26 paths, repeats included. The choices were of these sorts: at an OH bonded to two Al, with that group's own hydrogen; at an OH bonded to two Al, with the proton of a neighbour, an OH bonded to two Al; at an OH bonded to two Al, with that group's own hydrogen, from a start that also touches an OH bonded to two Al. A second learned potential made 185 further searches for saddles and relaxed 200 poses of the adsorbed gas. 6 of the lowest paths were then tried in DFT. The record gives one that runs downhill from the gas if there is one, and otherwise the lowest, preferring those without side reactions. Each saddle has a negative curvature in DFT, and was followed down on both sides. A lower path, or another reaction altogether, may exist. Any barrier between the gas and the path's start wasn't searched for in DFT.", "zero_point_terms": "They are harmonic, from the vibrations of 16 atoms at and around the reacting bonds, with all the others held. Each is for r²SCAN+rVV10's own states, and needn't suit a method whose value is between others. None is given for a value whose free molecule isn't wholly among those atoms. DFT's are from central differences of 0.03 Å, which soften the turning of an X–H, so that a free H₂'s or HF's reads up to about 200i cm⁻¹. "}, "known_errors": ["This sort of step missed our check against measurements. Against 4 measured apparent activation energies, of silanes with silica's OH and of water with Al–CH₃, with zero-point terms added, r²SCAN+rVV10 was off by 0.27 eV on average (31% of their mean size), and too low in 2. On the same structures the error was 0.26 eV (30%) in HSE06-D3(BJ), 0.28 eV (33%) in rev-vdW-DF2, 0.48 eV (56%) in RPBE. Of 5 differences over 0.3 eV between those cases, r²SCAN+rVV10 had the right sign in 3, and was off by 0.45 eV (55%) on average. One reference was measured in supercritical CO₂, and one is our slope through two measured rates. No barrier of a metal precursor, or on a nitride, was checked. As a rough test of energies, one molecule's ligand exchanges in r²SCAN+rVV10 released this share of a whole cycle's measured heat, which includes the film's condensation: 72% for Al₂O₃. These checks, and any counts of repeated searches, are from calculations in our DFT code, another code. On our DFT code's structures for 81 cases, VASP's barriers and energies differed from that code's by a mean 0.016 eV in r²SCAN+rVV10 (1.4% of their mean size), by 0.009 eV or less in HSE06-D3(BJ) and RPBE (under 1%), and by 0.031 eV in rev-vdW-DF2 (3%). In the 38 quickest of 64 cases that were repeated whole, r²SCAN+rVV10's values differed by a median 0.013 eV (1%). But three of those searches ended with another path or site, and had values up to fourfold, or 1.5 eV, apart.", "In 97 random steps of this kind, searched with one potential, a second search with twice the tries found a path more than 0.1 eV lower, or one with no barrier, in 16, where barriers averaged 0.9 eV. Three slower ones hadn't ended, and neither search can find a mechanism that wasn't among its routes.", "In our DFT code, a finer k-mesh moved barriers and reaction energies by under 0.01 eV on average (under 1%), and by 0.17 eV at most.", "Energies are electronic ones, extrapolated to no smearing, with no zero-point, thermal or entropy terms and no spin–orbit coupling. They hold for this slab and coverage, and the slab's size wasn't varied for this case."], "doubts": ["Some of these results are doubtful; see the notes after them."], "reacting_bonds": {"site_and_mechanism": "at an OH bonded to two Al, with the proton of a neighbour, an OH bonded to two Al", "bonds_to_form": ["H151–O158", "Al155–O114"], "bonds_to_break": ["O128–H151"], "bonds_free_to_break_or_stay": ["Al155–O158", "Al155–O162"]}, "outcome": "One saddle was found on the path. The path's largest rise is from the adsorbed complex to the products apart.", "values": [{"quantity": "barrier", "definition": "The energy of the saddle less that of the adsorbed complex. The path itself starts 0.83 eV above the latter, and no barrier between those two was calculated.", "eV": {"r²SCAN+rVV10": 0.95, "HSE06-D3(BJ)": 1.06, "rev-vdW-DF2": 0.96, "RPBE": 1.29}, "agreement": "The slab's 3 methods with dispersion span 0.11 eV, or 12% of r²SCAN+rVV10's value.", "zero_point_term_to_add_eV": {"r²SCAN+rVV10": -0.11}}, {"quantity": "saddle's energy from the gas", "definition": "The energy of the saddle less that of the reactants apart. It's negative where the saddle lies below the gas's level.", "eV": {"r²SCAN+rVV10": -0.53, "HSE06-D3(BJ)": -0.55, "rev-vdW-DF2": -0.37, "RPBE": 2.87}, "agreement": "The slab's 3 methods with dispersion agree on the sign, and span 0.18 eV, or 34% of r²SCAN+rVV10's value. RPBE, without dispersion, has the opposite sign to r²SCAN+rVV10."}, {"quantity": "reverse barrier", "definition": "The energy of the saddle less that of the path's end.", "eV": {"r²SCAN+rVV10": 0.05, "HSE06-D3(BJ)": 0.08, "rev-vdW-DF2": 0.04, "RPBE": 0.13}, "agreement": "The slab's 3 methods with dispersion span 0.04 eV.", "zero_point_term_to_add_eV": {"r²SCAN+rVV10": -0.1}}, {"quantity": "largest rise", "definition": "Each method's own largest rise from one state to a later one, between the reactants and the products, among the states that it calculated. In r²SCAN+rVV10 it's from the adsorbed complex to the products apart.", "eV": {"r²SCAN+rVV10": 1.51, "HSE06-D3(BJ)": 1.4, "rev-vdW-DF2": 1.39, "RPBE": 2.87}, "agreement": "The slab's 3 methods with dispersion span 0.12 eV, or 8% of r²SCAN+rVV10's value."}, {"quantity": "adsorption energy", "definition": "The energy of the adsorbed complex less that of the reactants apart. It's negative where the gas binds. The value includes a change of the surface's own, in which Al100–O128 parted. The value includes a change in the gas, in which Al155–O158 parted. Only places near the reacting sites were searched.", "eV": {"r²SCAN+rVV10": -1.48, "HSE06-D3(BJ)": -1.61, "rev-vdW-DF2": -1.33, "RPBE": 1.58}, "agreement": "The slab's 3 methods with dispersion agree on the sign, and span 0.28 eV, or 19% of r²SCAN+rVV10's value. RPBE, without dispersion, has the opposite sign to r²SCAN+rVV10."}, {"quantity": "reaction energy", "definition": "The energy of the products apart less that of the reactants apart. It's negative where the step releases energy. The surface after was relaxed from this path's end, and may not be in its lowest form.", "eV": {"r²SCAN+rVV10": 0.03, "HSE06-D3(BJ)": -0.21, "rev-vdW-DF2": 0.06, "RPBE": 1.74}, "agreement": "The slab's 3 methods with dispersion disagree on the sign, and span 0.27 eV."}, {"quantity": "reaction energy to the lowest product found", "definition": "The same equation's energy, to the lowest product of a separate search over sites and conformers, which a learned potential proposed and DFT relaxed. No path to that product was calculated. This case's series take this value. Its route or site, before it relaxed: at an OH bonded to two Al, with that group's own hydrogen. In it O114 is bonded to Al110, Al155 and Al100; Al155 is bonded to O114, O176, O186, O190, O128 and O121.", "eV": {"r²SCAN+rVV10": -0.18, "HSE06-D3(BJ)": -0.48, "rev-vdW-DF2": -0.19, "RPBE": 1.11}, "agreement": "The slab's 3 methods with dispersion agree on the sign, and span 0.30 eV, or 167% of r²SCAN+rVV10's value. RPBE, without dispersion, has the opposite sign to r²SCAN+rVV10."}, {"quantity": "reaction energy before anything leaves", "definition": "The energy of the path's end less that of the reactants apart.", "eV": {"r²SCAN+rVV10": -0.58, "HSE06-D3(BJ)": -0.63, "rev-vdW-DF2": -0.4, "RPBE": 2.74}, "agreement": "The slab's 3 methods with dispersion agree on the sign, and span 0.23 eV, or 40% of r²SCAN+rVV10's value. RPBE, without dispersion, has the opposite sign to r²SCAN+rVV10."}, {"quantity": "desorption energy of what leaves", "definition": "The energy of the products apart less that of the path's end. It includes the surface's relaxation afterwards, and no barrier to it was searched for.", "eV": {"r²SCAN+rVV10": 0.6, "HSE06-D3(BJ)": 0.42, "rev-vdW-DF2": 0.47, "RPBE": -0.99}, "agreement": "The slab's 3 methods with dispersion agree on the sign, and span 0.18 eV, or 30% of r²SCAN+rVV10's value. RPBE, without dispersion, has the opposite sign to r²SCAN+rVV10."}], "rate_constants": {"about": "log₁₀ of rates in s⁻¹ over one saddle at one site, by harmonic transition-state theory. Each takes its method's energies, and r²SCAN+rVV10's quantum vibrations of the atoms that the zero-point terms cover, with those under 50 cm⁻¹ raised to that. The spread is that of the methods with dispersion. It isn't the whole error, since tunnelling, other paths, anharmonic motion and the other atoms' entropy are left out. None is given where a barrier is too low for the theory, or from a molecule that the method binds by under 3kT. They haven't been checked against measurements, and aren't rates of growth or etching.", "tables": [{"of": "From the adsorbed complex over the saddle. The molecule can desorb instead, so this doesn't rank gases by how readily they react. The products lie above this saddle, so the whole step can be far slower.", "rates": [{"celsius": 100, "log10_per_second": {"r²SCAN+rVV10": 1.4, "HSE06-D3(BJ)": -0.1, "rev-vdW-DF2": 1.2, "RPBE": null}, "spread_in_decades": 1.5}, {"celsius": 200, "log10_per_second": {"r²SCAN+rVV10": 3.8, "HSE06-D3(BJ)": 2.6, "rev-vdW-DF2": 3.7, "RPBE": null}, "spread_in_decades": 1.2}, {"celsius": 300, "log10_per_second": {"r²SCAN+rVV10": 5.4, "HSE06-D3(BJ)": 4.4, "rev-vdW-DF2": 5.3, "RPBE": null}, "spread_in_decades": 1.0}, {"celsius": 400, "log10_per_second": {"r²SCAN+rVV10": 6.5, "HSE06-D3(BJ)": 5.7, "rev-vdW-DF2": 6.4, "RPBE": null}, "spread_in_decades": 0.8}]}]}, "notes": ["HSE06-D3(BJ)'s exact exchange is on VASP's coarser grid (PRECFOCK = Fast). "], "states": {"about": "All of these are r²SCAN+rVV10's, unless a key names another method. An atom's number is its place in the cell, and a bonded neighbour is any atom within about 1.3 times the sum of the covalent radii, which at a saddle can be a mere contact. Energies count from the surface before the step, with any arriving gas far away. An imaginary wavenumber is from DFT's curvature along a direction that the optimiser's model gave, so its size is roughly a lower limit. Stiff vibrations are the harmonic ones above 1300 cm⁻¹, of the atoms around the reacting bonds alone. A slab's gap and edges are those of the whole thin slab at its k-points, surface states and underside included, so they aren't the material's own. Where a molecule has no bound empty level, its LUMO is a state of its box. The dipole is the whole cell's, and is positive where its positive end is on top. Bader's charges are from VASP's smooth valence density, in basins that critic2 found, and in tests lay up to 0.23 e from those of our DFT code (about 6% of Si's, and 10% of H's). Bader's charges are left out where their basins were doubtful, and on a slab with covalent bonds between like atoms, where their signs can mislead. Hirshfeld's are on another scale, and are usually several times smaller. ", "in_order": [{"state": "the surface before the step", "is": "a minimum", "lengths_Å": {"O128–H151": 0.97}, "stiff_vibrations_per_cm": [3584, 3805], "bonded_neighbours_Å": {"O114": "H135 0.96, Al110 1.83, Al100 1.94", "O128": "H151 0.97, Al109 1.82, Al100 1.92", "H151": "O128 0.97"}, "bader_charges_e": {"O114": -1.45, "O128": -1.52, "H151": 0.68}, "hirshfeld_charges_e": {"O114": -0.26, "O128": -0.3, "H151": 0.12}, "gap_eV": {"r²SCAN+rVV10": 4.96, "HSE06-D3(BJ)": 5.6}, "band_edges_from_the_vacuum_eV": {"r²SCAN+rVV10": {"highest_filled": -5.57, "lowest_empty": -0.6}, "HSE06-D3(BJ)": {"highest_filled": -6.36, "lowest_empty": -0.76}}, "dipole_e_Å": 0.85}, {"state": "the arriving gas", "is": "a molecule of AlC₁₅H₂₁O₆", "lengths_Å": {"Al155–O158": 1.88, "Al155–O162": 1.88}, "stiff_vibrations_per_cm": [1454, 1584], "bonded_neighbours_Å": {"Al155": "O158 1.88, O162 1.88, O176 1.88, O190 1.88, O186 1.88, O172 1.88", "O158": "C157 1.27, Al155 1.88", "O162": "C160 1.27, Al155 1.88"}, "hirshfeld_charges_e": {"Al155": 0.42, "O158": -0.21, "O162": -0.21}, "homo_lumo_gap_eV": {"r²SCAN+rVV10": 3.58, "HSE06-D3(BJ)": 4.42}}, {"state": "the adsorbed complex", "is": "a minimum off the path, the lowest that was found with the gas whole, which may lie at another site", "energy_eV": -1.48, "lengths_Å": {"Al155–O158": 4.05, "Al155–O162": 1.86, "Al155–O128": 1.93, "O162–H135": 1.71}, "stiff_vibrations_per_cm": [1406, 1625, 3384, 3589], "bonded_neighbours_Å": {"O128": "H151 0.99, Al109 1.92, Al155 1.93", "H135": "O114 0.97", "Al155": "O162 1.86, O190 1.88, O172 1.90, O176 1.91, O186 1.91, O128 1.93", "O158": "C157 1.24", "O162": "C160 1.30, Al155 1.86"}, "bader_charges_e": {"O128": -1.52, "H135": 0.68, "Al155": 2.54, "O158": -1.2, "O162": -1.35, "sum over the atoms from the gas": 0.02}, "hirshfeld_charges_e": {"O128": -0.24, "H135": 0.11, "Al155": 0.46, "O158": -0.2, "O162": -0.18}, "gap_eV": {"r²SCAN+rVV10": 3.15, "HSE06-D3(BJ)": 4.04}, "dipole_e_Å": 1.15, "other_bonds_since_the_reactants": "O128–Al155 formed, and Al100–O128 parted"}, {"state": "the path's start", "is": "a minimum", "energy_eV": -0.65, "lengths_Å": {"H151–O158": 1.79, "Al155–O114": 1.89, "O128–H151": 1.0, "Al155–O158": 3.92, "Al155–O162": 1.89}, "other_bonds_since_the_reactants": "O128–H135 formed, and O114–H135 parted"}, {"state": "the saddle", "is": "a saddle", "energy_eV": -0.53, "lengths_Å": {"H151–O158": 1.18, "Al155–O114": 1.87, "O128–H151": 1.28, "Al155–O158": 3.79, "Al155–O162": 1.9}, "angles_deg": {"O128–H151–O158": 162, "Al155–O158–H151": 51, "O158–Al155–O114": 90, "O162–Al155–O114": 98}, "imaginary_wavenumber_per_cm": 547, "stiff_vibrations_per_cm": [1341, 1481, 1596, 1644, 3444], "bonded_neighbours_Å": {"O114": "Al110 1.83, Al155 1.87, Al100 2.06", "O128": "H135 0.98, Al109 1.86, Al100 2.01", "H151": "O158 1.18", "Al155": "O114 1.87, O172 1.87, O176 1.89, O162 1.90, O186 1.90, O190 2.03", "O158": "H151 1.18, C157 1.29", "O162": "C160 1.25, Al155 1.90"}, "bader_charges_e": {"O114": -1.62, "O128": -1.47, "H151": 0.66, "Al155": 2.54, "O158": -1.23, "O162": -1.3}, "hirshfeld_charges_e": {"O114": -0.36, "O128": -0.19, "H151": 0.11, "Al155": 0.45, "O158": -0.14, "O162": -0.16}, "gap_eV": {"r²SCAN+rVV10": 3.19, "HSE06-D3(BJ)": 4.12}, "dipole_e_Å": 1.14, "other_bonds_since_the_reactants": "O128–H135 formed, and O114–H135 parted"}, {"state": "the path's end", "is": "a minimum", "energy_eV": -0.58, "lengths_Å": {"H151–O158": 1.02, "Al155–O114": 1.85, "O128–H151": 1.71, "Al155–O158": 3.87, "Al155–O162": 1.92}, "stiff_vibrations_per_cm": [1394, 1489, 1612, 2816, 3555], "bonded_neighbours_Å": {"O114": "Al110 1.84, Al155 1.85, Al100 2.08", "O128": "H135 0.98, Al109 1.83, Al100 1.93", "H151": "O158 1.02", "Al155": "O114 1.85, O172 1.88, O176 1.88, O186 1.89, O162 1.92, O190 2.03", "O158": "H151 1.02, C157 1.31", "O162": "C160 1.25, Al155 1.92"}, "bader_charges_e": {"O114": -1.62, "O128": -1.5, "H151": 0.7, "Al155": 2.54, "O158": -1.25, "O162": -1.29}, "hirshfeld_charges_e": {"O114": -0.35, "O128": -0.25, "H151": 0.13, "Al155": 0.45, "O158": -0.11, "O162": -0.15}, "gap_eV": {"r²SCAN+rVV10": 2.8, "HSE06-D3(BJ)": 3.89}, "dipole_e_Å": 1.33, "other_bonds_since_the_reactants": "O128–H135 formed, and O114–H135 parted"}, {"state": "the surface after the step", "is": "a minimum", "lengths_Å": {"Al155–O114": 1.77}, "stiff_vibrations_per_cm": [3594], "bonded_neighbours_Å": {"O114": "Al155 1.77, Al110 1.84, Al100 2.03", "O128": "H135 0.97, Al109 1.81, Al100 1.89", "Al155": "O114 1.77, O176 1.86, O186 1.87, O172 1.87, O190 1.89"}, "bader_charges_e": {"O114": -1.63, "O128": -1.52, "Al155": 2.51}, "hirshfeld_charges_e": {"O114": -0.34, "O128": -0.28, "Al155": 0.51}, "gap_eV": {"r²SCAN+rVV10": 3.15, "HSE06-D3(BJ)": 4.29}, "band_edges_from_the_vacuum_eV": {"r²SCAN+rVV10": {"highest_filled": -5.24, "lowest_empty": -2.09}, "HSE06-D3(BJ)": {"highest_filled": -5.99, "lowest_empty": -1.7}}, "dipole_e_Å": 1.1, "other_bonds_since_the_reactants": "O128–H135 formed, and O114–H135 parted"}, {"state": "the leaving gas", "is": "a molecule of C₅H₈O₂", "lengths_Å": {"H151–O158": 1.03}, "stiff_vibrations_per_cm": [1334, 1552, 1632, 2597], "bonded_neighbours_Å": {"H151": "O158 1.03", "O158": "H151 1.03, C157 1.32", "O162": "C160 1.25"}, "bader_charges_e": {"H151": 0.69, "O158": -1.24, "O162": -1.19}, "hirshfeld_charges_e": {"H151": 0.11, "O158": -0.17, "O162": -0.23}, "homo_lumo_gap_eV": {"r²SCAN+rVV10": 4.07, "HSE06-D3(BJ)": 4.95}}]}, "structures": {"about": "Positions in Å of the reacting groups and the atoms that hold them, with the vacuum along +z. The slab is periodic in its plane, so two bonded atoms may be printed a cell apart. The minima and saddles are r²SCAN+rVV10's.", "the path's start": "Al100 1.73 5.24 11.43; Al109 3.60 3.05 11.64; Al110 2.66 7.77 11.78; O114 1.65 6.69 12.86; O128 3.29 4.62 12.66; H135 4.05 5.27 12.66; H151 3.13 4.39 13.62; Al155 1.83 6.78 14.73; C156 4.80 1.93 16.22; C157 4.28 3.22 15.64; O158 3.27 3.14 14.90; C159 4.97 4.42 15.94; C160 4.54 5.69 15.56; C161 5.35 6.89 15.94; O162 3.48 5.87 14.88; H163 5.11 1.27 15.40; H164 3.99 1.42 16.74; H165 5.65 2.06 16.90; H166 5.86 4.35 16.56; H167 5.82 7.29 15.02; H168 4.70 7.67 16.34; H169 6.15 6.65 16.65; C170 -1.42 9.24 15.67; C171 0.00 8.84 15.43; O172 0.19 7.66 14.99; C173 1.03 9.76 15.67; C174 2.37 9.49 15.38; C175 3.42 10.54 15.60; O176 2.80 8.38 14.93; H177 -1.51 9.92 16.52; H178 -1.80 9.76 14.78; H179 -2.03 8.35 15.84; H180 0.77 10.74 16.07; H181 2.99 11.51 15.86; H182 4.08 10.22 16.41; H183 4.03 10.63 14.70; C184 0.11 3.04 15.70; C185 0.80 4.34 15.97; O186 0.91 5.14 14.97; C187 1.24 4.65 17.25; C188 1.79 5.90 17.57; C189 2.19 6.20 18.99; O190 1.97 6.82 16.73; H191 -0.95 3.25 15.50; H192 0.52 2.57 14.80; H193 0.18 2.36 16.54; H194 1.12 3.91 18.03; H195 1.90 5.41 19.69; H196 1.74 7.15 19.30; H197 3.27 6.33 19.03", "the saddle": "Al100 1.76 5.21 11.48; Al109 3.59 3.08 11.66; Al110 2.66 7.78 11.78; O114 1.63 6.72 12.87; O128 3.22 4.57 12.70; H135 3.95 5.23 12.72; H151 3.14 4.07 13.87; Al155 1.82 6.83 14.73; C156 4.57 1.99 16.12; C157 4.23 3.32 15.52; O158 3.18 3.30 14.77; C159 5.01 4.44 15.77; C160 4.59 5.75 15.44; C161 5.49 6.91 15.75; O162 3.49 5.95 14.88; H163 4.83 1.29 15.31; H164 3.69 1.58 16.61; H165 5.40 2.05 16.83; H166 5.92 4.31 16.34; H167 6.00 7.19 14.81; H168 4.89 7.76 16.07; H169 6.25 6.66 16.49; C170 -1.41 9.33 15.65; C171 0.01 8.92 15.43; O172 0.20 7.73 15.03; C173 1.05 9.85 15.63; C174 2.39 9.56 15.36; C175 3.44 10.60 15.57; O176 2.81 8.43 14.94; H177 -1.50 10.02 16.49; H178 -1.78 9.83 14.74; H179 -2.02 8.44 15.84; H180 0.79 10.83 16.00; H181 3.02 11.57 15.82; H182 4.10 10.28 16.38; H183 4.05 10.67 14.66; C184 0.04 3.13 15.74; C185 0.77 4.41 16.00; O186 0.89 5.20 15.00; C187 1.24 4.70 17.27; C188 1.83 5.94 17.59; C189 2.27 6.23 19.00; O190 2.00 6.86 16.75; H191 -1.02 3.36 15.59; H192 0.41 2.66 14.83; H193 0.12 2.43 16.58; H194 1.11 3.97 18.06; H195 2.08 5.39 19.67; H196 1.74 7.11 19.36; H197 3.33 6.47 18.99", "the path's end": "Al100 1.77 5.20 11.48; Al109 3.58 3.10 11.68; Al110 2.65 7.77 11.78; O114 1.61 6.73 12.88; O128 3.18 4.59 12.66; H135 3.91 5.24 12.69; H151 3.08 3.96 14.24; Al155 1.79 6.81 14.72; C156 4.72 1.98 16.18; C157 4.31 3.29 15.61; O158 3.19 3.21 14.92; C159 5.06 4.43 15.77; C160 4.60 5.73 15.41; C161 5.50 6.90 15.62; O162 3.46 5.87 14.92; H163 4.95 1.29 15.36; H164 3.87 1.54 16.73; H165 5.58 2.06 16.84; H166 6.00 4.34 16.30; H167 5.97 7.13 14.65; H168 4.90 7.77 15.92; H169 6.28 6.69 16.35; C170 -1.43 9.30 15.66; C171 -0.01 8.88 15.44; O172 0.17 7.69 15.03; C173 1.03 9.80 15.66; C174 2.37 9.51 15.38; C175 3.42 10.56 15.58; O176 2.79 8.39 14.95; H177 -1.52 10.01 16.48; H178 -1.79 9.79 14.74; H179 -2.05 8.42 15.86; H180 0.78 10.78 16.04; H181 3.00 11.53 15.84; H182 4.09 10.23 16.39; H183 4.02 10.63 14.67; C184 -0.25 3.25 15.74; C185 0.57 4.47 16.01; O186 0.88 5.17 14.99; C187 0.91 4.81 17.31; C188 1.61 6.00 17.61; C189 1.94 6.33 19.04; O190 1.97 6.84 16.74; H191 -1.26 3.57 15.46; H192 0.17 2.68 14.90; H193 -0.32 2.60 16.62; H194 0.61 4.16 18.12; H195 1.52 5.62 19.75; H196 1.59 7.34 19.27; H197 3.03 6.35 19.15"}, "notes_on_the_results": {"doubts": ["The path's start lies 0.83 eV above the adsorbed complex. No path up to it was converged, so a higher saddle may lie there. Or a much easier way may start from that complex.", "By the path's start, O114–H135 parted too. The equation doesn't show that, and the energies include it.", "In the saddle the molecule comes within 2.4 Å of its periodic image, so the values are those of a crowded layer.", "The path starts where Al155–O158 parted already. No path up to there was converged, so a higher saddle may come first."]}, "run_times": ["search for the step's paths with the learned potential PET-MAD and D3(BJ) (197 atoms): 31,303 s on 16 vCPUs (AMD EPYC).", "first guesses at the step's saddles with the learned potential PET-MAD and D3(BJ) (197 atoms): 869 s on 16 vCPUs (Intel Xeon).", "searches for saddles and their ends with a learned potential, and not DFT, 3 runs (197 atoms): 50 to 855 s each on one shared H100.", "turning groups about their bonds, with no energies: 6 s on 4 vCPUs (AMD EPYC).", "relaxations with a learned potential, and not DFT, 2 runs (182 to 197 atoms): 56 to 85 s each on one shared H100.", "checks of the proposed structures with the learned potential PET-MAD and D3(BJ), 2 runs (197 atoms): 184 to 1,130 s each on 8 vCPUs (AMD EPYC).", "r²SCAN+rVV10 relaxation in VASP, with the learned potential PET-MAD choosing the steps, 10 runs (154 to 197 atoms): 567 to 1,799 s each on 32 vCPUs (AMD EPYC, Intel Xeon).", "r²SCAN+rVV10 single point in VASP, after a rough start in RPBE, 13 runs (154 to 197 atoms): 325 to 1,556 s each on 32 vCPUs (AMD EPYC).", "r²SCAN+rVV10 relaxation of a molecule in VASP, with the learned potential PET-MAD choosing the steps, 4 runs (15 to 43 atoms): 319 to 5,948 s each on 8 vCPUs (AMD EPYC).", "r²SCAN+rVV10 single point of a molecule in VASP, after a rough start in RPBE, 3 runs (15 to 43 atoms): 143 to 3,876 s each on 8 vCPUs (AMD EPYC, Intel Xeon).", "r²SCAN+rVV10 search for saddles and their ends in VASP, with the learned potential PET-MAD choosing the steps, 3 runs (197 atoms): 6,927 to 17,698 s each on 32 vCPUs (AMD EPYC, Intel Xeon).", "search for the lowest product with the learned potential PET-MAD and D3(BJ) (197 atoms): 1,218 s on 16 vCPUs (Intel Xeon).", "rev-vdW-DF2 single point in VASP, after a rough start in RPBE, 6 runs (154 to 197 atoms): 317 to 1,385 s each on 16 vCPUs (AMD EPYC, Intel Xeon).", "RPBE single point in VASP, after a rough start in RPBE, 6 runs (154 to 197 atoms): 256 to 1,059 s each on 16 vCPUs (AMD EPYC, Intel Xeon).", "HSE06-D3(BJ) single point in VASP, after a rough start in RPBE, 6 runs (154 to 197 atoms): 426 to 1,427 s each on 32 vCPUs (AMD EPYC, Intel Xeon).", "rev-vdW-DF2 single point of a molecule in VASP, after a rough start in RPBE, 2 runs (15 to 43 atoms): 321 to 4,614 s each on 8 vCPUs (AMD EPYC).", "RPBE single point of a molecule in VASP, after a rough start in RPBE, 2 runs (15 to 43 atoms): 177 to 835 s each on 8 vCPUs (AMD EPYC).", "HSE06-D3(BJ) single point of a molecule in VASP, after a rough start in RPBE, 2 runs (15 to 43 atoms): 70 to 372 s each on 8 vCPUs (AMD EPYC).", "r²SCAN+rVV10 force constants by finite differences in VASP, 5 runs (154 to 197 atoms): 3,928 to 18,217 s each on 32 vCPUs (AMD EPYC).", "r²SCAN+rVV10 force constants by finite differences in VASP, 2 runs (15 to 43 atoms): 1,517 to 15,869 s each on 8 vCPUs (AMD EPYC)."]}